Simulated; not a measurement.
{"formula": "TlBa2SbO6", "space_group": "Fm-3m", "property": "orbital make-up of the electronic states", "method": {"name": "r²SCAN, with Löwdin's projections of the states", "program": "our DFT code", "known_error": "In our tests on 61 crystals, our DFT code and VASP agreed within 0.05 eV on a centre and 1 point on a share nine times in ten, but another choice of orbitals often changes a share by 10 to 60% of itself, and typically moves a centre by 0.1 eV, or by 0.3 for an early metal's d and 0.7 for a metal's p."}, "notes": ["Our DFT code projects the states on free atoms' orbitals, made orthogonal by Löwdin's method, and our own script averages over energy, so counts and shares are approximate.", "A shell's centre is the mean energy of the middle 80% of its filled states, over all its element's atoms, and its marks are the means around their 10% and 90% points. Its count includes its share of the bonds, so a formally empty shell has one too.", "What a shell has below the lowest energy that is counted, as in the 2s bands of N, O and F, is left out, so its count can be short.", "The shares of the highest filled and the lowest empty state are means over any states that are degenerate with them. Those within 0.3 eV can differ, since a flatter band nearby can outweigh that state.", "The rest of the states lies in shells that aren't named, such as most elements' outer s, or in no orbital, as between the atoms. Most metals' empty p shells aren't projected on, so their neighbours' counts and shares take in part of that weight.", "The empty d shell of Ba is projected on for the shares, and not for the counts.", "The d shell of Ba is wide enough to take in part of the neighbours' states, so its weight in the filled states can be too high.", "These states are calculated without spin–orbit coupling, which would split Ba 5p, Sb 5p and Tl 6p."], "caution": "Some of these results are doubtful; see the notes after them.", "structure": {"cell": {"a": 8.42}, "sites": [["Tl", "4a", 0, 0, 0], ["Ba", "8c", 0.25, 0.25, 0.25], ["Sb", "4b", 0.5, 0.5, 0.5], ["O", "24e", 0.2642, 0, 0]], "relaxed_in": "r²SCAN", "starting_structure": "a calculated one from the Open Quantum Materials Database"}, "values": {"filled_shells": {"Tl 6s": {"electrons_per_atom": 0.7, "centre_eV": -5.99, "lower_mark_eV": -9.6, "upper_mark_eV": -2.8}, "Tl 6p": {"electrons_per_atom": 0.8, "centre_eV": -3.49, "lower_mark_eV": -8.6, "upper_mark_eV": -1.2}, "Ba 5p": {"electrons_per_atom": 5.9, "centre_eV": -10.53, "lower_mark_eV": -10.8, "upper_mark_eV": -9.7}, "Sb 5s": {"electrons_per_atom": 0.7, "centre_eV": -7.49, "lower_mark_eV": -9.9, "upper_mark_eV": -5.2}, "Sb 5p": {"electrons_per_atom": 1.1, "centre_eV": -4.13, "lower_mark_eV": -7.4, "upper_mark_eV": -2.1}, "O 2p": {"electrons_per_atom": 5.2, "centre_eV": -1.62, "lower_mark_eV": -5.3, "upper_mark_eV": -0.3}}, "shares_within_0.3_eV_of_the_valence_band_top_percent": {"O 2p": 96, "Ba 5d": 1, "the rest": 3}, "shares_within_0.3_eV_of_the_conduction_band_bottom_percent": {"Tl 6s": 43, "Sb 5s": 21, "O 2p": 11, "the rest": 25}, "shares_of_the_highest_filled_state_percent": {"O 2p": 99, "the rest": 1}, "shares_of_the_lowest_empty_state_percent": {"Tl 6s": 47, "Sb 5s": 23, "the rest": 30}}, "ground_state": {"method": "r²SCAN", "program": "our DFT code", "energy_above_hull_meV_per_atom": 5, "magnetic_order": "none"}, "notes_on_the_results": {"notes": ["Energies are from the valence-band top, and states are counted down to −12 eV, or −17 for Tl 6s, Ba 5p and Sb 5s. A shell may have gaps between its marks, so its centre is a mean and needn't be a level. Weight in a distant band can pull a mark far out, and the centre too.", "The highest energy at which Ba 5p holds most of the states is −10.31 eV, with no empty range between that and the next filled states.", "At the conduction-band bottom the band is so light that few k-points lie near it, so the shares within 0.3 eV of it may be off by 10 points.", "The remaining notes are on the crystal's structure and ground state.", "The crystal lies 5 meV per atom above another structure of this formula, one built by analogy with a form of Ba₂LaSbO₆, in space group R-3.", "In r²SCAN, a gap as narrow as this crystal's is often half the real one, or less."]}, "run_times": {"this_property": ["Our DFT code, r²SCAN single point with density of states, 2 runs (10 atoms, 6×6×6 k-mesh, 12×12×12 k-mesh for the density of states): 7 to 8 s each on 16 vCPUs (AMD EPYC).", "Of these, the runs added for the analysis of the shells (methods run: r²SCAN) used 2.1 vCPU-minutes.", "Of these, the runs added for the analysis of the band edges (methods run: r²SCAN) used 1.9 vCPU-minutes.", "A calculation may also rest on runs that weren't added for it."]}}